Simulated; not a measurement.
{"material": "amorphous SiO₂/largely crystalline HfO₂ with an oxide layer of 50% Ba and 50% Pa", "family": "dipole layers between amorphous silica and largely crystalline hafnia", "design": {"dopant": "Ba", "codopant": "Pa", "share": 50}, "added_cations_1e14_per_cm2": {"Ba": 3.63, "Pa": 3.63}, "method": "Learned potentials made this structure. NEP89 quenched the two films, and PET-MAD relaxed them, and then, with every mass set to 25 u, melted the middle of the stack at 5000 K, held it at 3200 K for 4.5 ps, cooled it to 1400 K in 9 ps and then to 100 K, and relaxed it. r²SCAN at 500 eV (PAW, Γ point, dipole correction) then relaxed it for up to 12 steps, towards 0.12 eV/Å. Atoms tagged 0 stayed where the potentials put them, and those tagged 2 moved as one body. The undoped stacks' and crystalline oxides' values were calculated beforehand in the DFT code, with the same PAW files. A threshold shift is the vacuum step of a blank, which is the same stack with a layer of HfO₂, less this stack's.", "check_against_measurements": "This method missed its check: for six elements, differences between mean shifts were 0.32 V off, where 0.25 was allowed and predicting no change gives 0.44. That supports a large change's direction, and not its size. The other quantities are unchecked. No measured shift was compared for Ba. No measured shift was compared for Pa.", "limits": "There is no silicon channel, gate metal or fixed charge, and the layer was put at the interface by hand. The potentials have no explicit long-range electrostatics. PET-MAD's energies favour large dipoles more than r²SCAN's do, so it probably exaggerates differences between layers. The slab's free faces can set its gap. The melt's height is fixed by an assumed volume for each oxide, which the added thickness mostly repeats.", "note": "This is one small glass. Its step scatters from glass to glass by 0.6 to 1.2 V, depending on the layer, so only the mean of many is a prediction. A state's shares are as the DFT code divides it among the atoms, and another division would give other shares.", "zero_of_the_shifts": "The blank only adds HfO₂ to HfO₂, which should shift nothing, yet its vacuum step lies 0.26 ± 0.05 V from that of the stack with no layer, for an unknown cause. So the zero of these shifts is unsure by about that much, and those from the blank were mostly more negative than the measured ones.", "threshold_shift_of_all_cells_V": {"mean": -0.665, "standard_error": 0.073, "cells": 128, "mean_from_the_stack_with_no_layer": -0.401}, "r2SCAN": {"vacuum_step_hafnia_less_silica_eV": -0.267, "slab_gap_eV": 2.798, "highest_filled_state_shares": {"O": 0.94, "Si": 0.04, "Hf": 0.0, "Pa": 0.0, "Ba": 0.02}, "lowest_empty_state_shares": {"O": 0.12, "Si": 0.0, "Hf": 0.01, "Pa": 0.87, "Ba": 0.0}, "threshold_shift_V": -0.999, "largest_force_left_eV_per_angstrom": 0.797, "dopants": {"Ba": {"effective_coordination_number": 6.2, "oxygen_bond_angstrom": 2.72, "share_of_its_oxygens_on_Si": 0.79, "share_of_its_oxygens_on_Hf": 0.29}, "Pa": {"effective_coordination_number": 5.58, "oxygen_bond_angstrom": 2.201, "share_of_its_oxygens_on_Si": 0.32, "share_of_its_oxygens_on_Hf": 0.63}}, "Si_O_Si_bridges": 41, "oxygens_on_one_Si": 15, "O_O_bonds": 0}, "structure_from_the_learned_potentials": {"cell_angstrom": [10.5, 10.5, 30.0], "elements": "O O Si O O O O O O Si Si O Si Si Si O O O Si O O O Si O O O Si Si O O Si O O O Si O Si O O Si O O O O O Si O Si O Si Si O O Si Si Si O O O O O Si O O O O Si Si O O O O Hf O O Hf Hf O O Hf O O O Hf O O O O O O O O O Hf O O O Hf Hf O O Hf O Hf O O Hf O Hf O Hf O O O Hf O Hf Hf O O O O O Hf Hf O Hf Hf Hf Hf O O O O O O Hf O O O O Hf O O O O Pa O O Ba Pa O Pa O O O O O O O Ba Pa O Ba Ba O", "tags": "0111101110000010111110111110000101101110001000100110001101101110110101012112212111112221121122221122211112222121211112222211211211111122112222221111111111111111111111", "positions_angstrom": [[4.499, 5.243, 8.249], [1.648, 2.276, 10.059], [5.589, 9.205, 14.865], [8.145, 7.625, 12.747], [3.311, 7.795, 11.938], [5.368, 9.921, 8.079], [5.746, 5.833, 15.576], [8.323, 7.695, 15.394], [8.834, 5.824, 11.162], [0.792, 3.009, 8.9], [7.914, 2.068, 6.625], [8.447, 5.785, 8.758], [2.76, 0.124, 5.885], [0.438, 2.083, 6.115], [8.767, 4.669, 10.004], [2.792, 8.955, 5.471], [4.165, 5.621, 13.251], [8.63, 10.348, 11.177], [2.978, 6.204, 12.241], [7.498, 3.697, 10.106], [1.567, 6.116, 12.948], [0.823, 3.657, 5.73], [4.464, 8.315, 10.859], [6.026, 1.436, 10.006], [9.56, 9.633, 13.644], [6.419, 2.643, 12.268], [1.5, 1.972, 11.701], [3.788, 9.513, 8.272], [1.086, 4.467, 8.181], [6.609, 2.054, 5.62], [2.963, 7.455, 6.302], [5.05, 6.878, 10.155], [4.731, 3.863, 5.995], [6.716, 5.684, 13.168], [4.414, 5.38, 9.873], [4.02, 1.155, 5.466], [5.471, 6.268, 14.028], [2.833, 1.494, 12.425], [5.714, 9.065, 11.388], [8.201, 5.135, 7.301], [9.337, 1.757, 5.872], [6.716, 5.608, 6.732], [8.681, 1.562, 13.284], [8.079, 3.522, 7.329], [2.84, 0.066, 7.504], [6.01, 0.874, 8.494], [5.039, 3.995, 10.459], [5.057, 2.26, 6.152], [9.622, 5.495, 6.531], [7.692, 2.857, 13.333], [6.229, 2.913, 10.689], [3.342, 8.028, 7.779], [1.396, 0.926, 5.424], [5.08, 5.308, 6.72], [0.379, 10.34, 17.037], [8.321, 5.867, 12.772], [7.493, 1.018, 7.816], [0.829, 3.305, 12.29], [5.218, 7.868, 14.037], [1.676, 6.366, 6.319], [3.039, 5.463, 10.766], [8.32, 8.602, 14.041], [9.941, 3.595, 9.692], [4.261, 6.503, 5.922], [3.582, 9.308, 9.862], [8.604, 4.099, 12.816], [0.707, 5.04, 6.668], [9.374, 0.342, 12.455], [0.707, 1.94, 7.697], [0.439, 0.726, 12.065], [5.08, 1.998, 7.765], [6.991, 2.996, 14.753], [9.085, 4.622, 23.036], [5.576, 8.959, 16.501], [3.868, 0.471, 19.203], [3.833, 2.036, 24.142], [7.333, 2.037, 24.144], [5.151, 1.875, 17.216], [5.582, 5.985, 24.517], [3.876, 8.961, 20.237], [9.491, 9.564, 17.346], [3.315, 7.134, 16.214], [7.666, 7.013, 18.469], [8.703, 8.682, 19.036], [0.329, 8.759, 22.76], [9.086, 3.18, 24.566], [3.833, 8.758, 22.758], [0.38, 5.847, 19.103], [2.663, 1.562, 16.119], [3.837, 6.036, 22.558], [9.482, 5.978, 13.951], [10.493, 1.073, 16.045], [7.327, 8.757, 22.759], [9.078, 9.871, 23.044], [7.331, 6.038, 22.558], [9.079, 0.736, 24.516], [1.654, 2.239, 20.604], [0.508, 6.975, 20.65], [5.581, 9.875, 23.047], [7.338, 3.508, 22.75], [2.082, 3.178, 24.56], [0.407, 0.588, 20.303], [8.883, 7.396, 20.704], [5.645, 3.1, 18.77], [9.034, 4.718, 20.815], [0.334, 6.039, 22.557], [5.586, 4.624, 23.035], [5.582, 0.74, 24.523], [0.33, 7.282, 24.147], [5.728, 4.94, 20.936], [3.832, 7.282, 24.146], [7.067, 9.672, 14.359], [9.077, 8.426, 24.571], [5.619, 2.07, 20.622], [7.519, 5.918, 20.308], [2.529, 7.397, 20.594], [7.226, 0.787, 20.326], [0.332, 2.035, 24.14], [2.081, 5.983, 24.513], [3.836, 3.507, 22.748], [2.081, 0.736, 24.514], [0.329, 0.788, 22.557], [5.063, 7.269, 19.79], [0.994, 2.837, 16.288], [7.328, 7.282, 24.148], [1.903, 4.87, 20.972], [0.355, 3.765, 19.91], [2.081, 9.87, 23.042], [3.794, 5.56, 20.322], [3.593, 1.756, 20.698], [5.535, 9.903, 20.992], [0.937, 3.512, 18.074], [8.448, 4.435, 17.527], [1.968, 3.928, 14.904], [3.839, 0.788, 22.559], [2.081, 8.425, 24.569], [0.489, 4.557, 13.719], [7.182, 9.936, 18.885], [7.329, 0.788, 22.56], [0.334, 3.508, 22.746], [5.578, 8.429, 24.576], [2.085, 4.622, 23.035], [9.082, 5.985, 24.515], [5.584, 3.182, 24.561], [3.815, 3.511, 19.648], [1.039, 0.5, 18.372], [3.788, 0.177, 17.071], [3.244, 5.898, 18.393], [9.688, 2.119, 20.098], [7.756, 8.347, 10.229], [8.682, 5.648, 16.14], [2.234, 10.115, 20.978], [5.1, 6.893, 17.487], [0.25, 6.411, 16.38], [5.863, 5.055, 18.327], [3.463, 8.673, 18.265], [4.438, 10.352, 14.786], [7.366, 2.143, 18.858], [9.066, 10.116, 20.783], [0.35, 8.492, 19.292], [2.072, 9.661, 13.56], [1.673, 7.245, 17.542], [9.937, 3.799, 15.368], [7.841, 1.203, 16.435], [4.298, 2.785, 14.172], [1.561, 9.387, 16.389]]}, "structure_after_r2SCAN": {"cell_angstrom": [10.5, 10.5, 30.0], "elements": "O O Si O O O O O O Si Si O Si Si Si O O O Si O O O Si O O O Si Si O O Si O O O Si O Si O O Si O O O O O Si O Si O Si Si O O Si Si Si O O O O O Si O O O O Si Si O O O O Hf O O Hf Hf O O Hf O O O Hf O O O O O O O O O Hf O O O Hf Hf O O Hf O Hf O O Hf O Hf O Hf O O O Hf O Hf Hf O O O O O Hf Hf O Hf Hf Hf Hf O O O O O O Hf O O O O Hf O O O O Pa O O Ba Pa O Pa O O O O O O O Ba Pa O Ba Ba O", "tags": "0111101110000010111110111110000101101110001000100110001101101110110101012112212111112221121122221122211112222121211112222211211211111122112222221111111111111111111111", "positions_angstrom": [[4.499, 5.243, 8.249], [1.744, 2.377, 10.031], [5.905, 9.244, 14.64], [8.437, 7.562, 12.697], [3.481, 7.825, 11.933], [5.368, 9.921, 8.079], [6.137, 5.894, 15.366], [8.698, 7.782, 15.344], [9.029, 5.789, 11.119], [0.792, 3.009, 8.9], [7.914, 2.068, 6.625], [8.447, 5.785, 8.758], [2.76, 0.124, 5.885], [0.438, 2.083, 6.115], [8.807, 4.649, 9.984], [2.792, 8.955, 5.471], [4.327, 5.651, 13.213], [8.92, 10.304, 11.059], [3.121, 6.251, 12.246], [7.501, 3.734, 10.064], [1.73, 6.185, 13.001], [0.823, 3.657, 5.73], [4.588, 8.326, 10.8], [6.043, 1.448, 9.997], [9.875, 9.619, 13.516], [6.546, 2.6, 12.235], [1.678, 2.092, 11.671], [3.788, 9.513, 8.272], [1.086, 4.467, 8.181], [6.609, 2.054, 5.62], [2.963, 7.455, 6.302], [5.138, 6.875, 10.115], [4.731, 3.863, 5.995], [6.836, 5.71, 12.871], [4.468, 5.384, 9.873], [4.02, 1.155, 5.466], [5.7, 6.303, 13.855], [3.043, 1.642, 12.348], [5.853, 9.105, 11.25], [8.201, 5.135, 7.301], [9.337, 1.757, 5.872], [6.716, 5.608, 6.732], [8.86, 1.505, 13.176], [8.079, 3.522, 7.329], [2.84, 0.066, 7.504], [6.01, 0.874, 8.494], [5.067, 3.992, 10.474], [5.057, 2.26, 6.152], [9.622, 5.495, 6.531], [7.858, 2.788, 13.258], [6.269, 2.917, 10.678], [3.342, 8.028, 7.779], [1.396, 0.926, 5.424], [5.08, 5.308, 6.72], [0.9, 10.278, 16.821], [8.48, 5.788, 12.706], [7.493, 1.018, 7.816], [1.002, 3.406, 12.317], [5.481, 7.905, 13.853], [1.676, 6.366, 6.319], [3.103, 5.508, 10.776], [8.656, 8.579, 13.938], [9.936, 3.535, 9.674], [4.261, 6.503, 5.922], [3.614, 9.298, 9.863], [8.709, 4.04, 12.707], [0.707, 5.04, 6.668], [9.623, 0.331, 12.344], [0.707, 1.94, 7.697], [0.659, 0.821, 12.012], [5.08, 1.998, 7.765], [7.225, 2.885, 14.708], [9.731, 4.515, 22.799], [5.981, 9.025, 16.278], [4.39, 0.381, 19.017], [4.479, 1.928, 23.904], [7.979, 1.929, 23.906], [5.646, 1.771, 17.06], [6.228, 5.877, 24.279], [4.488, 8.864, 20.038], [10.107, 9.387, 17.173], [3.722, 7.039, 15.992], [8.057, 7.232, 18.129], [9.253, 8.74, 18.904], [0.975, 8.652, 22.523], [9.732, 3.073, 24.328], [4.479, 8.651, 22.52], [1.185, 5.989, 18.827], [3.079, 1.592, 16.008], [4.483, 5.929, 22.321], [9.546, 5.827, 13.978], [10.917, 0.976, 15.828], [7.973, 8.65, 22.521], [9.724, 9.764, 22.806], [7.977, 5.931, 22.321], [9.724, 0.629, 24.279], [2.282, 2.047, 20.364], [1.103, 6.984, 20.48], [6.227, 9.767, 22.809], [7.984, 3.401, 22.513], [2.728, 3.07, 24.322], [1.087, 0.326, 20.095], [9.47, 7.225, 20.328], [6.251, 3.095, 18.481], [9.769, 4.605, 20.653], [0.979, 5.931, 22.319], [6.232, 4.517, 22.798], [6.228, 0.632, 24.285], [0.976, 7.174, 23.909], [6.398, 4.825, 20.601], [4.478, 7.175, 23.909], [7.389, 9.653, 14.122], [9.723, 8.319, 24.333], [6.326, 1.965, 20.278], [8.209, 5.708, 19.822], [3.132, 7.279, 20.397], [8.22, 1.132, 20.089], [0.977, 1.928, 23.903], [2.727, 5.875, 24.275], [4.481, 3.399, 22.511], [2.727, 0.628, 24.276], [0.975, 0.68, 22.32], [5.65, 7.158, 19.532], [1.353, 2.772, 16.232], [7.974, 7.175, 23.91], [2.534, 4.72, 20.736], [0.959, 3.591, 19.858], [2.727, 9.762, 22.804], [4.404, 5.478, 20.111], [4.286, 1.706, 20.486], [6.091, 9.715, 20.777], [1.426, 3.466, 17.999], [9.24, 4.995, 18.068], [2.233, 3.943, 14.89], [4.485, 0.68, 22.322], [2.727, 8.318, 24.332], [0.726, 4.618, 13.788], [7.979, 10.245, 18.718], [7.975, 0.681, 22.322], [0.979, 3.4, 22.509], [6.224, 8.322, 24.338], [2.731, 4.514, 22.798], [9.728, 5.877, 24.277], [6.23, 3.075, 24.324], [4.441, 3.453, 19.431], [1.582, 0.512, 18.11], [4.208, 0.156, 16.911], [3.922, 5.83, 18.145], [10.221, 1.911, 20.02], [7.935, 8.303, 10.205], [9.141, 5.754, 16.234], [2.839, 9.956, 20.776], [5.651, 6.905, 17.308], [0.641, 6.418, 16.154], [6.601, 5.02, 17.92], [4.061, 8.584, 18.026], [4.776, 10.405, 14.592], [8.089, 2.437, 18.513], [9.695, 10.001, 20.635], [0.932, 8.654, 19.309], [2.358, 9.8, 13.434], [2.244, 7.139, 17.33], [10.21, 3.826, 15.524], [8.24, 0.994, 16.202], [4.572, 2.838, 14.133], [2.12, 9.376, 16.194]]}, "run_times": ["melt and quench of 2 cells with the learned potential PET-MAD, 64 runs (166 atoms): 2,533 to 7,048 s each on 4 vCPUs (AMD EPYC, Intel Xeon).", "r²SCAN relaxation, 128 runs (166 atoms): 292 to 1,799 s each on 16 vCPUs (AMD EPYC, Intel Xeon).", "HSE06 single point, 4 runs (166 atoms): 450 to 884 s each on 16 vCPUs (AMD EPYC, Intel Xeon)."]}